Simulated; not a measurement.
{"material": "I4/mcm Co₂B(101) on I4/mmm In(001)", "family": "joints between two conductors", "design": {"substrate": "In", "film": "Co2B", "fit": 1}, "method": "One abrupt interface between two stoichiometric slabs in vacuum, at 0 K, with the film strained to the substrate. Indices are on the axes of each space group's standard setting. Each crystal was relaxed beforehand in r²SCAN+rVV10 in VASP. The learned potential PET-MAD ranked its faces and endings, and with D3 chose the arrangement, and but for magnetic metals and some other magnets set the film's thinning and inner displacements and each slab's far face, which DFT holds as they are. r²SCAN+rVV10 in our DFT code (PAW, 480 eV, dipole correction) relaxed up to 6 Å on each side of the interface, and the same atoms of each slab alone, for up to three pairs of endings. The values are those of the pair with the highest work of separation less the cost of its two cuts, which is the potential's less what the bare slabs gain in DFT.", "check_against_measurements": {"summary": "The works were compared with published values for 30 pairs. The 6 pairs of solid elements, whose values rest on estimated surface energies, were 0.27 J/m² off (root mean square), but the 24 of a metal on a carbide, nitride or boride, mostly measured as liquid drops and then raised by 28% (the median by which the solid metals' calculated surface energies exceed their liquids' measured surface tensions), were 1.3 J/m² too high on average, and their differences hardly beat predicting none (1.15 against 1.26 J/m²). The work functions of 41 faces, nearly all of elements, were 0.31 eV off, and 0.11 eV too low on average. Works between other compounds, and the distance, are unchecked. About a fifth of the library was added after this comparison: most of its magnets, ordered alloys and semimetals, every crystal of over 24 atoms, and those with Pr, Nd or a noble gas.", "properties": {"work of separation": {"bar": "missed, with an error in a change of 1.18 J/m², against a bar of 0.45 and 1.44 for predicting no change", "least_change_taken_as_resolved": "1.45 J/m²"}, "contact potential": {"bar": "missed, with an error in a change of 0.41 eV, against a bar of 0.30 and 0.82 for predicting no change", "least_change_taken_as_resolved": "0.45 eV"}}}, "warnings": ["Nothing tests how far the two crystals would react in time, or whether this interface could be grown. Other faces, endings or oxygen contents can give very different values."], "caution": "Some of these results are doubtful; see the notes after them.", "substrate": {"formula": "In", "space_group": "I4/mmm", "face": "(001)", "cells_in_the_ending": 1, "outer_planes_before_relaxing": "In, In at 2.4 Å", "bare_work_function_eV": 4.04}, "film": {"formula": "Co2B", "space_group": "I4/mcm", "face": "(101)", "cells_in_the_ending": 1, "outer_planes_before_relaxing": "CoB, Co at 0.5 Å, CoB at 1.7 Å, Co at 2.1 Å", "on_the_relaxed_bare_face": "each element's outermost atom lies at a depth of 0.0 Å for Co and 0.3 Å for B", "note": "The lattice lengths are the unstrained crystal's, and the bare levels the strained film's.", "bare_work_function_eV": 4.48}, "fit": "4 cells of Co₂B(101) on 6 of In(001), with [10-1] along [100], in 65.6 Å² and 114 atoms; the film is strained by +1.9% and +0.9% in the plane and −1.6% along its normal", "values": {"work_of_separation_J_per_m2": 2.52, "shortest_distance_across_A": 2.41, "contact_potential_eV": 0.44}, "standard_errors": {}, "definitions": {"work_of_separation_J_per_m2": "The energy to part the interface into two relaxed slabs, with the film still strained.", "shortest_distance_across_A": "The shortest distance between an atom of the substrate and one of the film.", "contact_potential_eV": "The film's work function less the substrate's, on the bare faces that join."}, "search": ["the learned potential PET-MAD, with D3's dispersion, relaxed 32 placings, and has a work of separation of 2.69 J/m² for this one", "Co₂B ends, before relaxing and in one cell of its face, in CoB, Co at 0.5 Å, CoB at 1.7 Å, Co at 2.1 Å", "the potential has no spin, and was given Ni in place of Co", "in the search, ferromagnetic Co₂B kept its bulk's structure throughout"], "other_endings": [], "bonding": "shortest distance across 2.41 Å (B–In, the film's atom first); contacts within 1.17 times their covalent radii and 0.7 Å of both atoms' shortest: B–In 6.1 per nm² at 2.41–2.50 Å, Co–In 33.5 per nm² at 2.54–3.05 Å", "structure": {"cell_A": [[6.614, 0.0, 0.0], [0.0, 9.921, 0.0], [0.0, 0.0, 34.56]], "symbols": "In In In In In In In In In In In In In In In In In In In In In In In In In In In In In In Co B Co Co B Co Co B Co Co B Co Co B Co Co B Co Co B Co Co B Co Co B Co Co B Co Co B Co Co B Co Co B Co Co B Co Co B Co Co B Co Co B Co Co B Co Co B Co Co B Co Co B Co Co B Co Co B Co Co B Co Co B Co Co B Co Co B Co Co B Co", "substrate_atoms": 30, "positions_from_the_learned_potential_A": [[0.0, 9.92, 6.65], [1.65, 1.65, 9.01], [0.0, 0.0, 11.37], [1.63, 2.08, 13.67], [6.38, 9.72, 15.88], [0.0, 3.31, 6.65], [1.65, 4.96, 9.01], [0.0, 3.31, 11.37], [1.01, 5.43, 14.17], [6.56, 2.94, 16.12], [0.0, 6.61, 6.65], [1.65, 8.26, 9.01], [0.0, 6.61, 11.37], [1.66, 8.45, 13.64], [5.92, 6.77, 16.43], [3.31, 9.92, 6.65], [4.96, 1.65, 9.01], [3.31, 0.0, 11.37], [5.05, 1.45, 13.55], [2.7, 9.13, 16.37], [3.31, 3.31, 6.65], [4.96, 4.96, 9.01], [3.31, 3.31, 11.37], [4.58, 4.85, 13.77], [3.51, 1.98, 16.0], [3.31, 6.61, 6.65], [4.96, 8.26, 9.01], [3.31, 6.61, 11.37], [4.82, 8.07, 13.79], [2.99, 4.94, 16.33], [5.88, 5.99, 27.91], [4.54, 7.63, 27.65], [6.5, 8.47, 27.39], [4.47, 9.28, 26.33], [3.12, 7.63, 26.07], [5.09, 6.8, 25.81], [6.36, 8.47, 24.75], [1.71, 7.63, 24.49], [3.67, 8.47, 24.23], [4.95, 6.8, 23.16], [0.3, 7.63, 22.91], [5.57, 9.28, 22.65], [3.54, 8.47, 21.58], [5.5, 7.63, 21.33], [0.85, 8.47, 21.07], [5.43, 9.28, 20.0], [4.09, 7.63, 19.74], [6.05, 6.8, 19.49], [0.71, 8.47, 18.42], [2.67, 7.63, 18.16], [4.64, 8.47, 17.91], [5.88, 1.03, 27.91], [4.54, 2.67, 27.65], [6.5, 3.51, 27.39], [4.47, 4.32, 26.33], [3.12, 2.67, 26.07], [5.09, 1.84, 25.81], [6.36, 3.51, 24.75], [1.71, 2.67, 24.49], [3.67, 3.51, 24.23], [4.95, 1.84, 23.16], [0.3, 2.67, 22.91], [5.57, 4.32, 22.65], [3.54, 3.51, 21.58], [5.5, 2.67, 21.33], [0.85, 3.51, 21.07], [5.43, 4.32, 20.0], [4.09, 2.67, 19.74], [6.05, 1.84, 19.49], [0.71, 3.51, 18.42], [2.67, 2.67, 18.16], [4.64, 3.51, 17.91], [2.57, 8.47, 27.91], [1.23, 0.19, 27.65], [3.19, 1.03, 27.39], [1.16, 1.84, 26.33], [6.43, 0.19, 26.07], [1.78, 9.28, 25.81], [3.06, 1.03, 24.75], [5.02, 0.19, 24.49], [0.37, 1.03, 24.23], [1.64, 9.28, 23.16], [3.61, 0.19, 22.91], [2.26, 1.84, 22.65], [0.23, 1.03, 21.58], [2.19, 0.19, 21.33], [4.16, 1.03, 21.07], [2.12, 1.84, 20.0], [0.78, 0.19, 19.74], [2.74, 9.28, 19.49], [4.02, 1.03, 18.42], [5.98, 0.19, 18.16], [1.33, 1.03, 17.91], [2.57, 3.51, 27.91], [1.23, 5.15, 27.65], [3.19, 5.99, 27.39], [1.16, 6.8, 26.33], [6.43, 5.15, 26.07], [1.78, 4.32, 25.81], [3.06, 5.99, 24.75], [5.02, 5.15, 24.49], [0.37, 5.99, 24.23], [1.64, 4.32, 23.16], [3.61, 5.15, 22.91], [2.26, 6.8, 22.65], [0.23, 5.99, 21.58], [2.19, 5.15, 21.33], [4.16, 5.99, 21.07], [2.12, 6.8, 20.0], [0.78, 5.15, 19.74], [2.74, 4.32, 19.49], [4.02, 5.99, 18.42], [5.98, 5.15, 18.16], [1.33, 5.99, 17.91]], "relaxed_positions_A": [[0.0, 9.92, 6.65], [1.65, 1.65, 9.01], [0.0, 0.0, 11.37], [1.65, 2.04, 13.67], [6.31, 9.72, 15.94], [0.0, 3.31, 6.65], [1.65, 4.96, 9.01], [0.0, 3.31, 11.37], [1.02, 5.43, 14.17], [6.54, 2.88, 16.1], [0.0, 6.61, 6.65], [1.65, 8.26, 9.01], [0.0, 6.61, 11.37], [1.65, 8.45, 13.66], [5.92, 6.71, 16.46], [3.31, 9.92, 6.65], [4.96, 1.65, 9.01], [3.31, 0.0, 11.37], [5.07, 1.48, 13.56], [2.68, 9.1, 16.41], [3.31, 3.31, 6.65], [4.96, 4.96, 9.01], [3.31, 3.31, 11.37], [4.59, 4.87, 13.76], [3.46, 2.0, 15.99], [3.31, 6.61, 6.65], [4.96, 8.26, 9.01], [3.31, 6.61, 11.37], [4.8, 8.09, 13.85], [2.95, 4.9, 16.33], [5.88, 6.0, 27.91], [4.53, 7.64, 27.65], [6.5, 8.48, 27.39], [4.47, 9.29, 26.33], [3.12, 7.64, 26.07], [5.08, 6.81, 25.81], [6.36, 8.48, 24.75], [1.71, 7.64, 24.49], [3.67, 8.48, 24.23], [4.95, 6.81, 23.17], [0.3, 7.64, 22.91], [5.56, 9.29, 22.65], [3.54, 8.48, 21.58], [5.51, 7.63, 21.33], [0.84, 8.49, 21.05], [5.42, 9.29, 20.04], [4.07, 7.64, 19.68], [6.05, 6.82, 19.47], [0.73, 8.45, 18.33], [2.75, 7.56, 18.26], [4.69, 8.5, 17.92], [5.88, 1.04, 27.91], [4.53, 2.68, 27.65], [6.5, 3.52, 27.39], [4.47, 4.33, 26.33], [3.12, 2.68, 26.07], [5.08, 1.85, 25.81], [6.36, 3.52, 24.75], [1.71, 2.68, 24.49], [3.67, 3.52, 24.23], [4.95, 1.85, 23.17], [0.3, 2.68, 22.91], [5.56, 4.33, 22.65], [3.54, 3.51, 21.58], [5.51, 2.67, 21.33], [0.85, 3.52, 21.06], [5.42, 4.32, 20.03], [4.06, 2.67, 19.66], [6.03, 1.86, 19.45], [0.74, 3.5, 18.42], [2.71, 2.66, 18.28], [4.66, 3.52, 17.9], [2.57, 8.48, 27.91], [1.23, 0.2, 27.65], [3.19, 1.04, 27.39], [1.16, 1.85, 26.33], [6.43, 0.2, 26.07], [1.78, 9.29, 25.81], [3.05, 1.04, 24.75], [5.02, 0.2, 24.49], [0.36, 1.04, 24.23], [1.64, 9.29, 23.17], [3.6, 0.2, 22.91], [2.26, 1.85, 22.65], [0.23, 1.03, 21.58], [2.2, 0.19, 21.32], [4.14, 1.04, 21.05], [2.1, 1.83, 20.02], [0.75, 0.2, 19.66], [2.72, 9.29, 19.46], [4.01, 0.99, 18.38], [6.0, 0.19, 18.3], [1.32, 1.08, 17.86], [2.57, 3.52, 27.91], [1.23, 5.16, 27.65], [3.19, 6.0, 27.39], [1.16, 6.81, 26.33], [6.43, 5.16, 26.07], [1.78, 4.33, 25.81], [3.05, 6.0, 24.75], [5.02, 5.16, 24.49], [0.36, 6.0, 24.23], [1.64, 4.33, 23.17], [3.6, 5.16, 22.91], [2.26, 6.81, 22.65], [0.24, 6.0, 21.59], [2.2, 5.15, 21.33], [4.16, 6.0, 21.06], [2.13, 6.81, 20.04], [0.76, 5.16, 19.7], [2.75, 4.34, 19.45], [4.06, 5.98, 18.4], [6.05, 5.08, 18.28], [1.35, 6.02, 17.97]], "largest_force_eV_per_A": 0.054}, "notes_on_the_results": {"warnings": ["The joined cell has rearranged, moving an atom of In in In by 1.8 Å, and another search could end elsewhere.", "The calculated cell of In differs in shape from its measured one by over 5%, so the fit and the strains may not be the real crystal's.", "In the joined cell, through much of the slab of In, some distances between neighbours have changed by about 0.5 Å beyond any strain, so it may no longer have the structure that is named."]}, "run_times": ["structure search with the learned potential PET-MAD and D3 (114 atoms): 192 s on 16 vCPUs (AMD EPYC).", "r²SCAN+rVV10 relaxation of a slab in our DFT code, 3 runs (30 to 114 atoms): 26 to 2,431 s each on 16 vCPUs (AMD EPYC, Intel Xeon).", "r²SCAN+rVV10 single point of a slab in our DFT code (114 atoms): 628 s on 60 vCPUs (Intel Xeon).", "r²SCAN+rVV10 single point of a slab in our DFT code, 2 runs (30 to 84 atoms): 31 to 731 s each on 16 vCPUs (Intel Xeon)."]}